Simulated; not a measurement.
{"formula": "Ti4GaSi7", "space_group": "I-4m2", "property": "optical response and colour of a metal", "method": {"name": "r²SCAN", "program": "dft", "known_error": "In our tests on 21 metals, its reflectance near 633 nm missed the measured one by 4 percentage points in the median, but by 19 to 28 in copper, TiN and AuAl₂, and in an earlier test by 38 in VN."}, "notes": ["The spectrum is that of independent particles, without local fields or spin–orbit coupling. The free electrons' damping isn't calculated, but taken as 0.1 eV. The transitions between bands are smeared by 0.1 eV, and their lifetimes, which would smooth peaks and dips, are left out.", "A reflectance is a flat surface's at normal incidence, and the colour is that of its mirror reflection in daylight. They and ε are means over polarisations. The film is free-standing and has that mean ε, and the sunlight is AM1.5G. The sphere is far smaller than the wavelength, and a value for a range is a mean over photon energy.", "The lowest plasmon is taken as the first energy at which ε₁ rises through zero with an ε₂ under 2, or under 5 if that zero is sharp. The strongest peak of energy loss can lie far higher. Over 8 eV ε₁ often grazes zero, so the plasmon can be many eV wide, and another zero could have counted. Its energy hasn't been tested against measurement."], "values": {"unscreened_plasma_energy_of_free_electrons_eV": 2.59, "least_unscreened_plasma_energy_over_polarisations_eV": 1.75, "polarisation_of_plasmon_and_onset": "across c", "lowest_plasmon_eV": 18.79, "interband_onset_eV": null, "reflectance_percent": {"450 nm": 51, "550 nm": 53, "633 nm": 53, "650 nm": 53}, "permittivity_at_633_nm": {"ε1": 14, "ε2": 27}, "interband_ε2": {"0.5 eV": 33, "0.75 eV": 36, "1 eV": 36, "1.25 eV": 31, "1.5 eV": 23, "2 eV": 27, "3 eV": 21, "5 eV": 15}, "colour_CIELAB": {"L*": 78, "a*": 0, "b*": 2, "C*": 2}, "sunlight_absorbed_by_an_opaque_piece_percent": 46, "daylight_through_a_10_nm_film_percent": 17, "width_of_hyperbolic_range_eV": 0.0, "absorption_of_a_small_sphere_in_water_um2_per_um3": {"400 to 700 nm": 9.4, "700 to 1350 nm": 3.8}, "mean_interband_ε2_from_800_to_2500_nm": 32}, "structure": {"cell": {"a": 3.561, "c": 27.193}, "sites": [["Ti", "4e", 0, 0, 0.1772], ["Ti", "4f", 0, 0.5, 0.0759], ["Ga", "2a", 0, 0, 0], ["Si", "2b", 0, 0, 0.5], ["Si", "2c", 0, 0.5, 0.25], ["Si", "2d", 0, 0.5, 0.75], ["Si", "4e", 0, 0, 0.3464], ["Si", "4f", 0, 0.5, 0.595]], "relaxed_in": "r²SCAN", "starting_structure": "a calculated one, made by putting other elements into a structure from the Materials Project or the Crystallography Open Database and relaxing it with the learned potential PET-OMat"}, "ground_state": {"method": "r²SCAN", "program": "dft", "energy_above_hull_meV_per_atom": 0, "magnetic_order": "none"}, "notes_on_the_results": {"notes": ["The free electrons' plasma energy is 2.59 eV (2.9 across c and 1.8 along c). The plasmon is given for light polarised across c, where the crystal conducts best. That polarisation's ε₁ first rises through zero at 0.48 eV, but with an ε₂ of 46 that is too damped to count as a plasmon. The lowest zero that is sharp, or has little loss, is the plasmon at 18.79 eV.", "For light polarised across c, the ε₂ of the transitions between bands is already over 1 at 0.3 eV, the lowest energy that is looked at, so no onset is given. A clear window, in which it stays under 1 just above the plasmon, is looked for only where the plasmon lies under 5 eV.", "At 633 nm, depending on the polarisation, it reflects 51% across c and 59% along c, a contrast of 8 points.", "The absorption of a small sphere of it in water has no strong, clear peak between 0.5 and 5 eV, but rises to 34 μm² per μm³ by 5 eV. The sphere's plasmon needs ε₁ near −3.5 and a small ε₂.", "From 4.40 eV to 4.79 eV, ε₁ is negative for one polarisation and positive for another, and that is the widest of several such stretches. But to count as hyperbolic it has to be larger in size than ε₂ in both, and no such range is 0.05 eV wide. Within that stretch it comes nearest at 4.66 eV, where ε is −2.2 + 19i across c and 1.9 + 16i along c."]}, "run_times": {"this_property": ["r²SCAN single point with independent-particle optics (12 atoms, 324 k-points, 162-point k-mesh for the optics, 119 bands, k·p interpolation between the k-points): 73 s on 4 vCPUs (AMD EPYC)."]}}